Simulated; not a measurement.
{"formula": "KC2N2I", "space_group": "C2/m", "property": "band gap", "method": {"name": "HSE06, without phonons or spin–orbit coupling, but for the values that name the coupling", "program": "dft"}, "notes": ["The change that spin–orbit coupling makes to the gap is from HSE06 made self-consistent with it.", "Coordinates of k are in the reciprocal axes of the conventional cell."], "values": {"band_gap_eV": 5.49, "gap_type": "indirect", "valence_top_at": "Γ", "conduction_bottom_at": "zone-boundary point k = (0.5, 0.5, −0.5)", "least_direct_gap_eV": 5.8, "least_direct_gap_at": "Γ", "band_gap_with_spin_orbit_eV": 5.2, "least_direct_gap_with_spin_orbit_eV": 5.52}, "structure": {"cell": {"a": 7.169, "b": 4.449, "c": 8.947, "beta": 95.71}, "sites": [["K", "2a", 0, 0, 0], ["C", "4i", 0.3805, 0, 0.7259], ["N", "4i", 0.3213, 0, 0.8424], ["I", "2d", 0, 0.5, 0.5]], "relaxed_in": "r²SCAN+rVV10", "starting_structure": "a calculated one from the Materials Project"}, "ground_state": {"method": "r²SCAN+rVV10", "program": "dft", "energy_above_hull_meV_per_atom": 639, "band_gap_eV": 4.59, "band_gap_with_spin_orbit_eV": 4.34, "magnetic_order": "none"}, "notes_on_the_results": {"on_the_method": {"known_error": "In our tests on ten ionic halides to which it gave 4 to 6 eV, HSE06 was 1.1 to 2.6 eV narrower than the measured band gap."}}, "run_times": {"this_property": ["HSE06 single point with band energies, 2 runs (6 atoms): 6 s (42 k-points, bands at 5 k-points) and 10 s (30 k-points, bands at 1 k-point) on 16 vCPUs (Intel Xeon).", "HSE06+SOC single point with band energies (6 atoms, 30 k-points, bands at 1 k-point): 36 s on 16 vCPUs (Intel Xeon).", "Together these used 14 vCPU-minutes."]}}